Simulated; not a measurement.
{"step": "H2O* + O* → 2 OH*", "face": "Al₃Ti(110)", "about": "Part of a network of reactions for the thermal atomic layer deposition of Al3Ti on itself. The slab was cut from the crystal at rev-vdW-DF2's lattice (a = 3.833, c = 8.610 Å), and is 8.1 Å thick, with its lowest 57% of atoms held and Al outermost. In rev-vdW-DF2 it had the lowest surface energy of 23 endings of 9 low-index faces that aren't polar, each in its smallest cell, at chemical potentials midway between those of the film's equilibria with its two neighbouring solids. In rev-vdW-DF2's tests of this slab with Cl, CO and an adatom, a finer k-mesh than the energies' moved an energy of adsorption by up to 0.03 eV (1.9%), a wider cell (where the site was the same) by 0.007 eV (0.5%), and more held layers by 0.07 eV (4.5%), where the percentages are of those energies' mean size.", "method": "Plane-wave PAW DFT in our DFT code. rev-vdW-DF2 made the structures and vibrations, from starts that learned potentials proposed, and r²SCAN+rVV10, optB88-vdW and RPBE are single points on those structures. optB88-vdW is close kin to rev-vdW-DF2, so their agreement shows little, and RPBE has no dispersion, so it binds large fragments too weakly. A star marks what is adsorbed. Each fragment is alone in its cell on a clean face, where a film that grows is crowded and rough. Energies are electronic, with no zero-point energy unless they say so. The slab is Al66Ti18, with its lowest 48 atoms held, in a cell of 1.40 nm² by 25 Å, with a dipole correction. Its k-mesh is 2×2 shifted for structures and 3×3 shifted for energies, which are extrapolated from a Gaussian smearing of 0.2 eV. Each energy had a search for lower electronic states. rev-vdW-DF2's also tested for a magnet, and the other methods have spin only where it found one. Wavenumbers are with the slab held still, so by the reduced mass the stretch of a bond to one of its atoms is too low, by up to about half where that atom is much the lighter. Reactants and products are each at their lowest found, and apart, from runs that aren't among those timed here. Atoms count as bonded within 1.22 times the sum of their covalent radii plus 0.1 Å, and hollows of different stacking aren't told apart.", "search": "The learned potential PET-MAD began 18 scans and 40 guesses with the bonds half made, and refined the lowest, which it also tried at 24 other places. Another learned potential climbed from 32 copies of the lowest tops. DFT tried 2 of the lowest paths, and a lower one may exist. Moves between sites and conformers are taken to be faster than the step. One calculator jumped between all these structures, which is the likely cause of any warning on its trajectory's energy.", "known_errors": ["Against 15 barriers of small molecules on Ru, Rh, Ir and NiAl, derived from measurements (three are those of functionals that match molecular beams, one of them RPBE), the mean absolute error was 0.41 eV (46% of the mean size) in rev-vdW-DF2, 0.50 (55%) in r²SCAN+rVV10, 0.35 (39%) in optB88-vdW and 0.16 (18%) in RPBE. On average rev-vdW-DF2 put the 7 from the gas 0.56 eV (77%) too low, the 5 splittings on the surface 0.29 eV (31%) too low and the 3 recombinations 0.28 eV (22%) too high. In rev-vdW-DF2, 29 differences between them of over 0.2 eV (0.87 on average) were 58% off, and 86% had the right sign. So rev-vdW-DF2 missed our pass mark (0.2 eV and 25%, with differences under 50% off and 85% right in sign). RPBE met it. Trends between faces are barely tested. No measured case had a halogen, a precursor or a large ligand, or was on Mo or a silicide.", "A random 162 steps were searched again on PET-MAD alone, about three times as hard and from another seed. In rev-vdW-DF2 its top was over 0.1 eV lower (about 14% of a typical barrier) in 24, and that much higher in 11. Only 10 of the lower ones were converged saddles that lead to the products, and those were at most 0.5 eV lower.", "As a test of the program alone, VASP made r²SCAN+rVV10 single points on the same structures for 1099 steps of smaller fragments without spin. Its barriers differed from our DFT code's by a mean 0.004 eV (0.6% of their mean size), and by at most 0.03."], "outcome": "The top is a saddle that was converged on DFT's forces, with a negative curvature along its mode. DFT relaxations from its two sides gave the structures before and after it. Those could stop at 0.05 eV/Å, so either may be a shelf and no true minimum.", "top_above_the_reactants_eV": {"rev-vdW-DF2": 0.16, "r²SCAN+rVV10": 0.23, "optB88-vdW": 0.17, "RPBE": 0.25, "range": "0.09 eV, 44% of their mean size (0.07 eV without RPBE)"}, "reaction_energy_eV": {"rev-vdW-DF2": -0.2, "r²SCAN+rVV10": -0.25, "optB88-vdW": -0.19, "RPBE": -0.26, "range": "0.07 eV, 31% of their mean size (0.06 eV without RPBE)", "signs": "agree"}, "rates": {"about": "By transition-state theory, at kT/h over the highest in free energy of the top and the two sides, with no tunnelling, diffusion or count of equivalent paths. Where two fragments meet, a constant is per site, and is to be multiplied by both coverages. The adsorbate's atoms vibrate harmonically on a rigid slab, with imaginary modes and those under 50 cm⁻¹ raised to that, which understates the entropy of what is loosely bound.", "°C": [200, 300, 400], "forward": {"rev-vdW-DF2_zero_point_change_to_the_top_eV": -0.11, "rev-vdW-DF2_prefactor_over_the_top_at_300_°C_per_s": "6.2e+11", "log10_rate_constant_per_s": {"rev-vdW-DF2": [11.2, 11.3, 11.4], "r²SCAN+rVV10": [10.5, 10.7, 10.8], "optB88-vdW": [11.1, 11.2, 11.3], "RPBE": [10.3, 10.5, 10.7], "range": [0.9, 0.8, 0.7], "range_without_RPBE": [0.7, 0.6, 0.6]}}, "backward": {"rev-vdW-DF2_zero_point_change_to_the_top_eV": -0.1, "rev-vdW-DF2_prefactor_over_the_top_at_300_°C_per_s": "3.3e+12", "log10_rate_constant_per_s": {"rev-vdW-DF2": [9.8, 10.3, 10.6], "r²SCAN+rVV10": [8.5, 9.2, 9.7], "optB88-vdW": [9.8, 10.3, 10.6], "RPBE": [8.1, 8.9, 9.4], "range": [1.7, 1.4, 1.2], "range_without_RPBE": [1.3, 1.1, 0.9]}}}, "in_rev-vdW-DF2": {"apart": {"H2O*": "O to 1 Al", "O*": "O to 2 Al and 1 Ti", "OH*": "O to 2 Al"}, "along_the_path": {"before": {"eV_against_the_top_on_the_structures_mesh": -0.22, "parting_O1–H3_Å": 1.0, "forming_H3–O4_Å": 1.9, "bonded": "O to 1 Al; O to 2 Al and 1 Ti"}, "top": {"eV_against_the_top_on_the_structures_mesh": 0.0, "parting_O1–H3_Å": 1.32, "forming_H3–O4_Å": 1.17, "bonded": "O to 1 Al; O to 2 Al and 1 Ti"}, "after": {"eV_against_the_top_on_the_structures_mesh": -0.04, "parting_O1–H3_Å": 1.75, "forming_H3–O4_Å": 1.02, "bonded": "O to 1 Al; O to 2 Al"}}, "at_the_top": {"bonds_to_the_slab_Å": {"O1–Al(s)": [1.89], "O4–Al(s)": [1.85, 1.89], "O4–Ti(s)": [2.45]}, "own_bonds_Å": {"O1–H2": 0.97, "H3–O4": 1.17}, "bader_charge_e": -1.79, "bader_charges_e": {"O1": -1.35, "H2": 0.55, "H3": 0.62, "O4": -1.61}, "work_function_eV": {"clean": 4.3, "with_it": 4.07}, "d_band_centre_of_the_bonded_atoms_when_clean_eV": 1.23, "largest_move_of_a_slab_atom_Å": 0.32, "wavenumbers_cm-1": "635i 133 193 307 369 434 477 684 790 1292 1396 3643", "structure_Å": "O1 0.00 0.00 1.75; H2 -0.68 0.14 2.44; H3 0.52 1.14 1.35; O4 0.85 2.11 0.78; Al(s) -0.37 -1.06 0.23; Ti(s) 0.98 0.90 -1.34; Al(s) 2.37 2.96 0.05; Al(s) -0.54 3.05 -0.01"}}, "run_times": ["a search for a fragment's poses with the learned potential PET-MAD (87 atoms): 141 s on 16 vCPUs (AMD EPYC).", "a search for a step's saddles with the learned potential PET-MAD (88 atoms): 950 s on 16 vCPUs (AMD EPYC).", "rev-vdW-DF2 search for a saddle and its ends in our DFT code, with the learned potential PET-MAD choosing the steps (88 atoms): 380 s on 16 vCPUs (AMD EPYC).", "rev-vdW-DF2 relaxation of a slab in our DFT code (84 atoms): 22 s on 16 vCPUs (AMD EPYC).", "rev-vdW-DF2 single point on a slab in our DFT code, with a search for lower electronic states, 3 runs (84 to 88 atoms): 16 to 266 s each on 16 vCPUs (AMD EPYC, Intel Xeon).", "r²SCAN+rVV10 single point on a slab in our DFT code, with a search for lower electronic states, 2 runs (84 to 88 atoms): 87 to 193 s each on 16 vCPUs (AMD EPYC).", "optB88-vdW single point on a slab in our DFT code, with a search for lower electronic states, 2 runs (84 to 88 atoms): 23 to 77 s each on 16 vCPUs (AMD EPYC, Intel Xeon).", "RPBE single point on a slab in our DFT code, with a search for lower electronic states, 2 runs (84 to 88 atoms): 21 to 91 s each on 16 vCPUs (AMD EPYC, Intel Xeon).", "searches for saddles and their ends with a learned potential, and not DFT (88 atoms): 8 s on one shared H100.", "rev-vdW-DF2 force constants of an adsorbate by finite differences in our DFT code (88 atoms): 316 s on 16 vCPUs (Intel Xeon)."]}